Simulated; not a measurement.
{"formula": "Sr2ErPaBi4", "space_group": "P2/m", "property": "relaxed structure and formation energy", "method": {"name": "r²SCAN+rVV10", "program": "our DFT code", "known_error": "On compounds of Pa to Cm in our tests, with or without rVV10, it missed over 50 measured formation enthalpies by 0.07 to 0.08 eV per atom and 147 volumes by 2.2% on average. Its competing phases and elements may have used any of our builds. Put on one zero, their energies agreed within 0.13 meV per atom in nine of ten, but about one magnetic run in fifty ended in another state."}, "notes": ["A learned potential took the relaxation's first steps, and DFT finished it. No distortion of lower symmetry was looked for, except any that an order of spins or orbitals brings, so the crystal may be unstable against one.", "The values with spin–orbit coupling rest on a further run, with no atom moved. All the others leave it out. With Pa to Cm we haven't tested the coupling's effect on the formation energy against measurement, and it can differ much between functionals and between programs.", "The hull is built from a list of measured and predicted phases of these elements, in the same method. Most of those were relaxed by a learned potential and then loosely by DFT, which in a few left the potential's cell as it was.", "A label such as Sr1 counts that element's sites, in the structure's order.", "Our list of phases has no other structure of this formula, so none was compared.", "Few compounds of Pa have been made, so a missing competing phase is likelier than usual.", "Er is calculated as trivalent, with its 4f electrons held in the core, so their moment and levels are left out. Its PAW file is pslibrary's, regenerated with an added f projector that was set by agreement with VASP.", "Holding 4f in the core leaves false steps in formation energy from one lanthanide to the next. The energy above the hull mostly cancels these steps. A frozen 4f shell overstates the lanthanides' contraction. In our r²SCAN tests against measured cells, insulators' volumes were typically 2% too large with Pr or Nd and 1 to 2% too small with Dy to Tm, against 0.5% too large with Y, La or Lu.", "Protactinium has no stable isotope, so this crystal is radioactive.", "In our tests on compounds of Th, Pa and U, spin–orbit coupling's change in the formation energy was up to 0.08 eV per atom more positive in VASP than in our DFT code.", "Without spin–orbit coupling, the gap in r²SCAN+rVV10 of a compound of Pb, Bi or Po can be far wider than the real one, as it is in PbTe and Bi₂Te₃.", "Its values with spin–orbit coupling are our DFT code's without it, plus the changes that VASP finds in r²SCAN, since our DFT code can't add it with our PAW files that hold 4f electrons in the core."], "caution": "Some of these results are doubtful; see the notes after them.", "values": {"formation_energy_eV_per_atom": -0.896, "energy_above_hull_meV_per_atom": 6, "band_gap_eV": 0.46, "gap_is_direct": true, "least_direct_gap_eV": 0.46, "density_g_per_cm3": 8.49, "volume_Å3_per_atom": 34.47, "magnetic_order_without_4f_moments": "none", "formation_energy_with_spin_orbit_eV_per_atom": -0.889, "dimensions_of_bonding": 3, "is_polar": false, "nearest_neighbours_Å": {"Pa–Bi": 3.1, "Er–Bi": 3.14, "Sr–Bi": 3.36}, "neighbours": {"Sr1": "6 Bi (4 at 3.39 and 2 at 3.40 Å) [octahedron, angles 85 to 95°]", "Sr2": "6 Bi (2 at 3.36 and 4 at 3.37 Å) [octahedron, angles 84 to 96°]", "Er": "6 Bi (2 at 3.14 and 4 at 3.16 Å) [octahedron, angles 86 to 94°]", "Pa": "6 Bi (2 at 3.10 and 4 at 3.13 Å) [octahedron, angles 86 to 94°]", "Bi1": "1 Pa at 3.10 Å, 2 Er at 3.16 Å and 3 Sr (2 at 3.37 and 1 at 3.40 Å)", "Bi2": "2 Pa at 3.13 Å, 1 Er at 3.14 Å and 3 Sr (1 at 3.36 and 2 at 3.39 Å)"}, "lowest_mixture_of_other_formulas": [{"formula": "Sr2PaBi3", "space_group": "Fddd", "share_of_atoms": 0.75, "formation_energy_eV_per_atom": -0.846, "structure_is_from": "Alexandria"}, {"formula": "ErBi", "space_group": "Fm-3m", "share_of_atoms": 0.25, "formation_energy_eV_per_atom": -1.071, "structure_is_from": "the Materials Project"}], "energy_above_that_mixture_meV_per_atom": 6}, "structure": {"cell": {"a": 7.845, "b": 4.59, "c": 8.099, "beta": 109.01}, "sites": [["Sr", "1a", 0, 0, 0], ["Sr", "1e", 0.5, 0.5, 0], ["Er", "1f", 0, 0.5, 0.5], ["Pa", "1g", 0.5, 0, 0.5], ["Bi", "2m", 0.2451, 0, 0.7231], ["Bi", "2n", 0.2616, 0.5, 0.2771]], "relaxed_in": "r²SCAN+rVV10", "before_relaxation": {"source": "a calculated one from the Alexandria database", "space_group": "P2/m", "cell": {"a": 7.927, "b": 4.635, "c": 8.19, "beta": 108.96}, "sites": [["Sr", "1a", 0, 0, 0], ["Sr", "1e", 0.5, 0.5, 0], ["Er", "1f", 0, 0.5, 0.5], ["Pa", "1g", 0.5, 0, 0.5], ["Bi", "2m", 0.2456, 0, 0.7224], ["Bi", "2n", 0.2627, 0.5, 0.2781]]}}, "notes_on_the_results": {"notes": ["With a gap as narrow as this crystal's, r²SCAN+rVV10 can put the wrong valley lowest, as it does in Ge.", "The formation energy is relative to fcc Sr (ferromagnetic in r²SCAN+rVV10, unlike the real metal; the moments lower that metal by about 8 meV per Sr atom), hcp Er (taken without spin, though weak 5d moments would lower that metal by about 20 meV per atom in r²SCAN with 4f frozen), tetragonal Pa and rhombohedral Bi.", "No moments survive from a start with parallel spins.", "The band gap is direct, at Γ. The calculation leaves out spin–orbit coupling, which may narrow or close its gap. In our tests on 266 insulators with bismuth, it took 0.45 eV off the gap in the median, and up to 1.7.", "In VASP's r²SCAN, the gap with spin–orbit coupling is 0.13 eV, against 0.49 eV without it. Its band edges weren't searched for again with spin–orbit coupling, so its gap with that may be too wide. Its two gaps alone don't show whether spin–orbit coupling has inverted the bands. That doesn't show what the gap in our DFT code's r²SCAN+rVV10 would be with the coupling."]}, "run_times": {"relaxation_and_ground_state": ["The learned potential PET-OMat, first guess at the structure, which DFT may not use (8 atoms): 8 s on 4 vCPUs (Intel Xeon).", "Our DFT code, r²SCAN+rVV10 single point, 2 runs (8 atoms): 18 s (32 k-points, spin-polarised) and 21 s (128 k-points) on 4 vCPUs (Intel Xeon).", "Our DFT code, r²SCAN+rVV10 relaxation (8 atoms, 80 k-points, 5 steps): 16 s on 16 vCPUs (AMD EPYC).", "Our DFT code, r²SCAN+rVV10 single point with band energies (8 atoms, 80 k-points, bands at 137 k-points): 8 s on 16 vCPUs (AMD EPYC).", "Our DFT code, r²SCAN+rVV10 single point with band energies (8 atoms, 80 k-points, bands at 5 k-points): 20 s on 4 vCPUs (Intel Xeon)."]}}